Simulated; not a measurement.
{"formula": "Cs4Rb3NaCl8", "space_group": "R-3m", "property": "band gap", "method": {"name": "HSE06, without phonons or spin–orbit coupling, but for the values that name the coupling", "program": "dft"}, "notes": ["Whether the gap is direct is left open, since the calculated cell is nearly 4 copies of a smaller one, whose bands it folds together."], "structure": {"cell": {"a": 9.315, "c": 23.244}, "sites": [["Cs", "3a", 0, 0, 0], ["Cs", "9e", 0.5, 0, 0], ["Rb", "9d", 0.5, 0, 0.5], ["Na", "3b", 0, 0, 0.5], ["Cl", "6c", 0, 0, 0.2442], ["Cl", "18h", 0.1576, 0.8424, 0.5736]], "relaxed_in": "r²SCAN+rVV10", "starting_structure": "a calculated one from the Alexandria database"}, "values": {"band_gap_eV": 6.13, "gap_type": null, "least_direct_gap_eV": null, "band_gap_with_spin_orbit_eV": 6.09}, "ground_state": {"method": "r²SCAN+rVV10", "program": "dft", "energy_above_hull_meV_per_atom": 53, "band_gap_eV": 5.32, "magnetic_order": "none"}, "notes_on_the_results": {"notes": ["The gap with spin–orbit coupling is HSE06's, less the 0.04 eV that the coupling takes from the gap in r²SCAN on this structure."], "on_the_method": {"known_error": "In our tests on 19 halides to which it gave over 6 eV, HSE06 was 2 eV narrower than the measured gap on average."}}, "run_times": {"this_property": ["HSE06 single point with band energies (16 atoms, 2×2×2 k-mesh, bands at 1 k-point): 30 s on 16 vCPUs (Intel Xeon).", "r²SCAN single point, 2 runs (16 atoms): 9 s (16 k-points) and 21 s (4×4×4 k-mesh) on 4 vCPUs (Intel Xeon).", "r²SCAN single point with band energies (16 atoms, 16 k-points, bands at 30 k-points): 11 s on 16 vCPUs (Intel Xeon).", "r²SCAN single point with band energies (16 atoms, 16 k-points, bands at 14 k-points): 19 s on 4 vCPUs (Intel Xeon).", "r²SCAN+SOC single point with band energies (16 atoms, 16 k-points, with a search for the band edges over many further k-points): 26 s on 16 vCPUs (Intel Xeon).", "Together these used 21 vCPU-minutes.", "Of these, the runs added for a study of the band edges with spin–orbit coupling (methods run: r²SCAN, r²SCAN+SOC) used 13 vCPU-minutes.", "A calculation may also rest on runs that weren't added for it."]}}